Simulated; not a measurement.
{"formula": "Y3Ni4Zn2", "space_group": "C2/m", "property": "relaxed structure and formation energy", "method": {"name": "r²SCAN", "program": "dft", "known_error": "On alloys and other crystals with few anions or none in our tests, it missed measured formation enthalpies by 0.05 eV per atom and volumes by 1.5% on average. Its competing phases and elements may have used any of our builds. Put on one zero, their energies agreed within 0.13 meV per atom in nine of ten, but about one magnetic run in fifty ended in another state."}, "notes": ["A learned potential took the relaxation's first steps, and DFT finished it. No distortion of lower symmetry was looked for, except any that an order of spins or orbitals brings, so the crystal may be unstable against one.", "The hull is built from a list of measured and predicted phases of these elements, in the same method. Most of those were relaxed by a learned potential and then loosely by DFT, which in a few left the potential's cell as it was.", "In our tests the cohesive energies of 22 transition metals missed by 0.4 eV per atom on average, and a compound carries its elements' errors in proportion.", "The states at the Fermi level are averaged over about 0.1 eV.", "A label such as Y1 counts that element's sites, in the structure's order.", "The formation energy is relative to hcp Y (ferromagnetic in r²SCAN, unlike the real metal; the moments lower that metal by about 40 meV per Y atom), ferromagnetic fcc Ni and hcp Zn.", "Our list of phases has no other structure of this formula, so none was compared."], "structure": {"cell": {"a": 9.569, "b": 4.089, "c": 8.128, "beta": 98.43}, "sites": [["Y", "2a", 0, 0, 0], ["Y", "4i", 0.3757, 0, 0.6232], ["Ni", "4i", 0.0839, 0, 0.6332], ["Ni", "4i", 0.2672, 0, 0.9169], ["Zn", "4i", 0.3179, 0, 0.2218]], "relaxed_in": "r²SCAN", "before_relaxation": {"source": "a calculated one from the Alexandria database", "space_group": "C2/m", "cell": {"a": 9.632, "b": 4.129, "c": 8.195, "beta": 98.25}, "sites": [["Y", "2a", 0, 0, 0], ["Y", "4i", 0.3752, 0, 0.6226], ["Ni", "4i", 0.0825, 0, 0.6328], ["Ni", "4i", 0.2695, 0, 0.9172], ["Zn", "4i", 0.3181, 0, 0.223]]}}, "values": {"formation_energy_eV_per_atom": -0.41, "energy_above_hull_meV_per_atom": 15, "cohesive_energy_eV_per_atom": 4.18, "band_gap_eV": 0.0, "states_at_fermi_level_per_eV_per_atom": 0.63, "unenhanced_sommerfeld_coefficient_mJ_per_K2_per_mol_of_atoms": 1.49, "density_g_per_cm3": 6.68, "volume_Å3_per_atom": 17.48, "magnetic_order": "none", "dimensions_of_bonding": 3, "is_polar": false, "nearest_neighbours_Å": {"Ni–Zn": 2.42, "Y–Ni": 2.74}, "neighbours": {"Y1": "8 Ni (2 at 2.74, 4 at 3.03 and 2 at 3.20 Å) and 6 Zn (2 at 3.30 and 4 at 3.37 Å)", "Y2": "6 Ni at 2.74 to 2.98 Å, 4 Zn (1 at 3.02, 2 at 3.14 and 1 at 3.23 Å) and 3 Y (1 at 3.33 and 2 at 3.55 Å)", "Ni1": "2 Zn at 2.47 Å, 2 Ni at 2.50 and 2.68 Å and 6 Y at 2.81 to 3.20 Å", "Ni2": "3 Zn (2 at 2.42 and 1 at 2.45 Å), 3 Ni (2 at 2.50 and 1 at 2.68 Å) and 4 Y (2 at 2.74 and 2 at 3.03 Å)", "Zn": "5 Ni (2 at 2.42, 1 at 2.45 and 2 at 2.47 Å) and 7 Y at 3.02 to 3.37 Å [distorted icosahedron]"}, "lowest_mixture_of_other_formulas": [{"formula": "Y3Ni6Zn2", "space_group": "Im-3m", "share_of_atoms": 0.407, "formation_energy_eV_per_atom": -0.42, "structure_is_from": "Alexandria"}, {"formula": "Y2Ni2Zn", "space_group": "Immm", "share_of_atoms": 0.37, "formation_energy_eV_per_atom": -0.426, "structure_is_by_analogy": true}, {"formula": "YNiZn", "space_group": "Pnma", "share_of_atoms": 0.222, "formation_energy_eV_per_atom": -0.434, "structure_is_by_analogy": true}], "energy_above_that_mixture_meV_per_atom": 15}, "notes_on_the_results": {"notes": ["The relaxed crystal is itself among the listed phases, one from Alexandria.", "No lower state came from starting with parallel or opposed spins."]}, "run_times": {"relaxation_and_ground_state": ["The learned potential PET-OMat, first guess at the structure, which DFT may not use (9 atoms): 11 s on 4 vCPUs (AMD EPYC).", "r²SCAN single point, 4 runs (9 atoms): from 12 s (240 k-points, light settings) to 15 s (72 k-points, spin-polarised) on 4 vCPUs (AMD EPYC), summing to 52 s.", "r²SCAN single point, 9 runs: from 8 s (9 atoms, 225 k-points, spin-polarised, light settings) to 16 s (18 atoms, 120 k-points, spin-polarised, light settings) on 16 vCPUs (AMD EPYC), summing to 99 s.", "r²SCAN relaxation, 2 runs (9 atoms): 15 s (240 k-points, 7 steps) and 18 s (576 k-points, 4 steps) on 16 vCPUs (AMD EPYC).", "r²SCAN single point with band energies (9 atoms, 300 k-points, bands at 368 k-points): 13 s on 16 vCPUs (AMD EPYC).", "Together these used 43 vCPU-minutes."]}}